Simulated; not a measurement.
{"formula": "RbKUS4", "space_group": "Cmcm", "property": "orbital make-up of the electronic states", "method": {"name": "r²SCAN+rVV10, with Löwdin's projections of the states", "program": "our DFT code", "known_error": "In our tests on 61 crystals, our DFT code and VASP agreed within 0.05 eV on a centre and 1 point on a share nine times in ten, but another choice of orbitals often changes a share by 10 to 60% of itself, and typically moves a centre by 0.1 eV, or by 0.3 for an early metal's d and 0.7 for a metal's p."}, "notes": ["Our DFT code projects the states on free atoms' orbitals, made orthogonal by Löwdin's method, and our own script averages over energy, so counts and shares are approximate.", "A shell's centre is the mean energy of the middle 80% of its filled states, over all its element's atoms, and its marks are the means around their 10% and 90% points. Its count includes its share of the bonds, so a formally empty shell has one too.", "Energies are from the valence-band top, and states are counted down to −12 eV, or −17 for Rb 4p, K 3p, U 6d and S 3p. A shell may have gaps between its marks, so its centre is a mean and needn't be a level. Weight in a distant band can pull a mark far out, and the centre too.", "In reality the 5f states of U are much changed by spin–orbit coupling and by correlation, which are left out, so their figures are only a rough guide.", "The shares of the highest filled and the lowest empty state are means over any states that are degenerate with them. Those within 0.3 eV can differ, since a flatter band nearby can outweigh that state.", "The rest of the states lies in shells that aren't named, such as most elements' outer s, or in no orbital, as between the atoms. Most metals' empty p shells aren't projected on, so their neighbours' counts and shares take in part of that weight.", "The d shell of U is wide enough to take in part of the neighbours' states, so its weight in the filled states can be too high.", "These states are calculated without spin–orbit coupling, which would split Rb 4p.", "The remaining notes are on the crystal's structure and ground state.", "The ground state's two gaps alone don't show whether spin–orbit coupling has inverted the bands.", "With spin–orbit coupling a gap in r²SCAN+rVV10 is usually too narrow, unless the bands are inverted, so it needn't be nearer the real one than the gap without."], "caution": "The crystal's structure or ground state is in some doubt; see the notes after the results.", "structure": {"cell": {"a": 7.28, "b": 16.03, "c": 7.28}, "sites": [["Rb", "4c", 0, 0.1038, 0.25], ["K", "4c", 0, 0.3921, 0.25], ["U", "4c", 0, 0.7485, 0.25], ["S", "4c", 0, 0.5957, 0.25], ["S", "4c", 0, 0.9006, 0.25], ["S", "8d", 0.25, 0.25, 0]], "relaxed_in": "r²SCAN+rVV10", "starting_structure": "a calculated one from the Alexandria database"}, "values": {"filled_shells": {"Rb 4p": {"electrons_per_atom": 6.0, "centre_eV": -10.12, "lower_mark_eV": -10.4, "upper_mark_eV": -10.0}, "K 3p": {"electrons_per_atom": 6.0, "centre_eV": -13.25, "lower_mark_eV": -13.3, "upper_mark_eV": -13.2}, "U 6d": {"electrons_per_atom": 3.0, "centre_eV": null, "lower_mark_eV": null, "upper_mark_eV": -1.9}, "U 5f": {"electrons_per_atom": 2.8, "centre_eV": -1.48, "lower_mark_eV": -2.5, "upper_mark_eV": -0.9}, "S 3p": {"electrons_per_atom": 4.5, "centre_eV": -1.87, "lower_mark_eV": -3.3, "upper_mark_eV": -0.6}}, "shares_within_0.3_eV_of_the_valence_band_top_percent": {"S 3p": 95, "U 5f": 3, "the rest": 2}, "shares_within_0.3_eV_of_the_conduction_band_bottom_percent": {"U 5f": 96, "S 3p": 2, "U 6d": 1, "the rest": 1}, "shares_of_the_highest_filled_state_percent": {"S 3p": 99, "the rest": 1}, "shares_of_the_lowest_empty_state_percent": {"U 5f": 97, "the rest": 3}}, "ground_state": {"method": "r²SCAN+rVV10", "program": "our DFT code", "energy_above_hull_meV_per_atom": 55, "magnetic_order": "none"}, "notes_on_the_results": {"notes": ["Part of U 6d lies far down, among the s bands, which pull its lower mark down to −11.9 eV, and can pull its centre too, which comes out at −4.66 eV, so neither is given as a value.", "The highest energy at which Rb 4p holds most of the states is −9.96 eV, and the next band begins 5.70 eV above that. The highest energy at which K 3p holds most of the states is −13.21 eV, and the next band begins 0.55 eV above that.", "The remaining notes are on the crystal's structure and ground state.", "At its size, the gap in r²SCAN+rVV10 is typically 20 to 40% too narrow, by our tests, and can be under half the real one."]}, "run_times": {"this_property": ["Our DFT code, r²SCAN+rVV10 single point with density of states (14 atoms, 100 k-points, 648-point k-mesh for the density of states): 32 s on 16 vCPUs (AMD EPYC)."]}}